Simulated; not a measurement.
{"formula": "AgMnO2", "space_group": "C2/m", "property": "band gap and magnetic moments under pressure", "method": {"name": "r²SCAN+U (U = 1.7 eV on Mn), from cells of slightly less and more volume with the shape and atoms relaxed, at 0 K", "program": "dft", "known_error": "In our tests of r²SCAN on nine mostly stiff crystals without moments, the gap's dE/d ln V was on average 1.0 eV from the measured one and its dE/dP 7 meV per GPa, though a soft crystal's error per GPa can be many times that, and those tests say nothing of a magnet's slopes."}, "notes": ["The remaining notes are on the crystal's structure and ground state.", "In our tests on oxides, the gap in r²SCAN with a U missed measured ones by 0.5 eV on average, and was about as often too wide as too narrow.", "r²SCAN+U can choose the wrong magnetic order, or give one to a crystal that really has none."], "caution": "The crystal's structure or ground state is in some doubt; see the notes after the results.", "values": {"gap_slope_with_pressure_meV_per_GPa": -21.4, "gap_slope_with_log_volume_eV": 2.33, "least_direct_gap_slope_with_log_volume_eV": 2.44, "log_moment_slope_with_log_volume": 0.21, "hydrostatic_bulk_modulus_GPa": 109}, "structure": {"cell": {"a": 5.595, "b": 2.901, "c": 6.348, "beta": 101.94}, "sites": [["Ag", "2a", 0, 0, 0], ["Mn", "2d", 0, 0.5, 0.5], ["O", "4i", 0.099, 0, 0.3353]], "relaxed_in": "r²SCAN+U (U = 1.7 eV on Mn)", "starting_structure": "a calculated one from the Materials Cloud three-dimensional crystals database, as copied in the data set Massive Atomic Diversity"}, "ground_state": {"method": "r²SCAN+U", "program": "dft", "energy_above_hull_meV_per_atom": 0, "band_gap_eV": 1.14, "magnetic_order": "antiferromagnetic"}, "notes_on_the_results": {"notes": ["With 2% less and more volume (steps of 0.02 in ln V), and the shape and atoms relaxed, in the same magnetic order, the pressure changes by +2.28 and −2.06 GPa, which is a bulk modulus of 109 GPa. Each 1% of volume changes a by 0.65%, b by 0.22% and c by 0.25%, and the angles too.", "The r²SCAN+U gap changes by −46 meV when squeezed and by +47 meV when stretched, so dE/d ln V is 2.33 eV and dE/dP is −21.4 meV per GPa.", "The least direct gap changes by −48 meV when squeezed and by +50 meV when stretched, so its dE/d ln V is 2.44 eV and its dE/dP is −22.5 meV per GPa.", "The integral of the spin density's size, which is 1.03 μB per atom, changes by −0.41% when squeezed and by +0.41% when stretched, so d ln m/d ln V is 0.21.", "The remaining notes are on the crystal's structure and ground state.", "In its magnetic order, a distortion strains the crystal by up to 0.3%, which is averaged out in the structure that is given."]}, "run_times": {"this_property": ["r²SCAN+U relaxation in a fixed cell, 11 runs (8 atoms, 390 k-points, spin-polarised): from 18 s (1 step) to 31 s (3 steps) on 16 vCPUs (AMD EPYC), summing to 4.6 min.", "r²SCAN+U single point with band energies, 3 runs (8 atoms, 390 k-points, bands at 132 k-points, spin-polarised): 15 to 17 s each on 16 vCPUs (AMD EPYC), summing to 48 s.", "Together these used 87 vCPU-minutes."]}}